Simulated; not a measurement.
{"formula": "NaLiCo2Cl6", "space_group": "C2/c", "property": "electric field gradients and quadrupole couplings", "method": {"name": "r²SCAN+U+rVV10 (U = 2.3 eV on Co)", "program": "dft", "known_error": "In our tests on 74 crystals, none a known magnet or with a U, 83 quadrupole couplings lay typically 10% from the measured ones, but small ones can be far off, and in four salts with nearly degenerate d orbitals Fe's Mössbauer splittings were mostly 1.6 to 3 times too large."}, "notes": ["The gradients are for atoms at rest. Vzz is the tensor's principal value of largest size. A coupling is the size of eQVzz/h, for the isotope's tabulated quadrupole moment Q (Stone, IAEA, INDC(NDS)-0833, 2021). A site's number counts its element's sites in the structure's order.", "The gradients are those of the magnetic state, whose order, uneven filling of the orbitals or slight distortion can give a site a gradient or an asymmetry that the structure's symmetry forbids. Where it makes a site's atoms differ, the largest is given. An NQR line leaves out the hyperfine field of that order, which would split it.", "The remaining notes are on the crystal's structure and ground state.", "In our tests on five chlorides and bromides, the gap in r²SCAN with a U was up to 1.5 eV too narrow.", "r²SCAN+U+rVV10 can choose the wrong magnetic order, or give one to a crystal that really has none."], "caution": "The crystal's structure or ground state is in some doubt; see the notes after the results.", "structure": {"cell": {"a": 12.255, "b": 11.476, "c": 6.512, "beta": 100.47}, "sites": [["Na", "4e", 0, 0.093, 0.25], ["Li", "4e", 0, 0.7391, 0.25], ["Co", "8f", 0.1907, 0.4129, 0.2896], ["Cl", "8f", 0.1215, 0.0938, 0.642], ["Cl", "8f", 0.1199, 0.259, 0.0991], ["Cl", "8f", 0.1306, 0.4191, 0.6084]], "relaxed_in": "r²SCAN+U+rVV10 (U = 2.3 eV on Co)", "starting_structure": "a calculated one from the Alexandria database"}, "values": {"sites": {"Na": {"Vzz_1e21_V_per_m2": 0.185, "asymmetry": 0.59, "isotope": "23Na", "quadrupole_coupling_size_MHz": 0.465, "highest_NQR_line_MHz": 0.245}, "Li": {"Vzz_1e21_V_per_m2": -0.09, "asymmetry": 0.29, "isotope": "7Li", "quadrupole_coupling_size_MHz": 0.087, "highest_NQR_line_MHz": 0.044}, "Co": {"Vzz_1e21_V_per_m2": -0.89, "asymmetry": 0.27, "isotope": "59Co", "quadrupole_coupling_size_MHz": 9.06, "highest_NQR_line_MHz": 1.93}, "Cl1": {"Vzz_1e21_V_per_m2": 9.41, "asymmetry": 0.17, "Vzz_axis": "towards a neighbouring Co", "isotope": "35Cl", "quadrupole_coupling_size_MHz": 18.6, "highest_NQR_line_MHz": 9.34}, "Cl2": {"Vzz_1e21_V_per_m2": 10.5, "asymmetry": 0.34, "Vzz_axis": "towards a neighbouring Co", "isotope": "35Cl", "quadrupole_coupling_size_MHz": 20.7, "highest_NQR_line_MHz": 10.6}, "Cl3": {"Vzz_1e21_V_per_m2": -10.7, "asymmetry": 0.64, "Vzz_axis": "at 89° to its shortest bond (to Co)", "isotope": "35Cl", "quadrupole_coupling_size_MHz": 21.2, "highest_NQR_line_MHz": 11.3}}}, "ground_state": {"method": "r²SCAN+U+rVV10", "program": "dft", "energy_above_hull_meV_per_atom": 51, "magnetic_order": "antiferromagnetic"}, "notes_on_the_results": {"notes": ["By Löwdin's projections, Cl1's p orbital along the axis of Vzz holds 1.81 electrons, and the two across it 1.94 each on average; Cl2's p orbital along the axis of Vzz holds 1.79 electrons, and the two across it 1.95 each on average; Cl3's p orbital along the axis of Vzz holds 1.97 electrons, and the two across it 1.83 each on average. These counts move charge from anions to cations, so they compare only between sites with like neighbours, and to about 0.03 electron. In our tests an imbalance of under 0.2 electron followed the gradient poorly.", "The remaining notes are on the crystal's structure and ground state.", "The crystal's relaxation moved far from the starting structure.", "The electrons with a U may settle in several states, and this is the lowest that a search found in this cell."]}, "run_times": {"this_property": ["r²SCAN+U+rVV10 single point with electric field gradients (20 atoms, 90 k-points, spin-polarised): 62 s on 16 vCPUs (Intel Xeon).", "r²SCAN+U+rVV10 single point (20 atoms, 90 k-points, spin-polarised): 81 s on 16 vCPUs (Intel Xeon).", "Together these used 38 vCPU-minutes."]}}